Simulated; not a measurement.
{"series": "the dangling bonds of one stack, in a stack of SiO₂ on GaN(1-100)", "what_changes": "its site", "about": "These values are gathered from the members' own records, and the series may have further members that aren't given here. A pair of members is compared in the methods that have both. The methods disagree on it if two put it in opposite orders, each by more than any stated margin, and it's otherwise too close to tell if one is within that margin. Signs are counted likewise. A percentage is null where the mean size is within the margin. Agreement between methods doesn't show that they're right.", "quantities": [{"quantity": "the level +1/0, in eV over the valence edge of GaN", "methods_and_checks": ["Plane-wave PAW DFT, with waves that fade out about a cutoff of 510 eV and end at 561, the one k-point (¼, ¼, ¼) and 0.01 eV of Gaussian smearing. The meta-GGA r²SCAN and the screened hybrid HSE06 each relaxed all the atoms, at a fixed lattice. Each cell is a periodic stack of 200 to 350 atoms or so, and a charge's images are corrected for in a model of layered dielectrics. Each charge has the lowest form that a search found near that site with the charge kept at the defect. Where a level lies outside the stack's gap, one of its charges is only metastable, and may lie several eV over a form that gives its carrier to the bands. A layer's band edges are calculated apart, in the same functional on a k-mesh, and lined up by the potential at its inner atoms. They are the bulk material's, and lack a thin layer's confinement, though a monolayer's are those of the lone sheet. A crystal's have r²SCAN's shift from spin–orbit coupling, which nothing else has, and a glass's lie in the tails of its bands. Against 10 measured levels of dangling bonds at Si and SiC under SiO₂, HSE06 was 0.58 eV off on average (28% of the gap). That failed our check, as it did no better between like cases than predicting no change. On Si its +1/0 levels were on average 0.31 eV too low (28%), and its 0/−1 levels 0.13 eV too high (12%). On SiC those of a C adatom over a second-layer C, which may not be the measured centre, were 2.01 eV too high (62%). On the hollow site, which was tried afterwards, its +1/0 level was 0.43 eV too low (13%), and its 0/−1 level 0.92 eV too high (28%). Against 46 measured levels of main-group defects in bulk crystals, placed in the middle of such stacks' channels, HSE06 gave a value for 43, and was 0.13 eV off on average (7% of the gap). That missed our marks, but beat predicting no change between like cases. Against 24 measured levels of transition metals placed likewise, HSE06 was 0.18 eV off on average (13% of the gap). That passed our check. Against 9 measured levels in insulators, which are less surely assigned, HSE06 gave a value for 7, and was 0.54 eV off on average (8% of the insulator's calculated gap), mostly too low. That missed our marks, but beat predicting no change between like cases. Against 36 measured valence offsets at insulators, HSE06 was 0.73 eV off on average (36% of their size), mostly too low. That missed our marks, but beat predicting no change between like cases. HSE06's isotropic hyperfine couplings were a median of 22% from 9 measured ones. That missed our marks, but beat predicting no change between like cases."], "members": [{"member": "a dangling bond on Ga, backed by three N, 0.6 Å into the GaN from interface 1, GaN(1-100) under SiO₂ (at H161)", "HSE06": 2.85, "HISS": 3.28, "TASK": 2.35, "r²SCAN": 2.17}, {"member": "a dangling bond on Ga, backed by three N, 0.7 Å into the GaN from interface 2, GaN(1-100) under SiO₂ (at H163)", "HSE06": 2.91, "HISS": 3.33, "TASK": 2.43, "r²SCAN": 2.24}], "agreement": {"margin": 0.05, "HISS against HSE06": {"on_each_member's_sign": {"agree": 2, "disagree": 0}, "on_each_pair's_order": {"agree": 0, "disagree": 0, "too_close_to_tell": 1}, "mean_difference": 0.425, "mean_absolute_difference_as_percent_of_the_mean_size": 14.8, "mean_absolute_difference_in_changes_between_members_as_percent_of_their_mean_size": 16.7}, "TASK against HSE06": {"on_each_member's_sign": {"agree": 2, "disagree": 0}, "on_each_pair's_order": {"agree": 1, "disagree": 0}, "mean_difference": -0.49, "mean_absolute_difference_as_percent_of_the_mean_size": 17.0, "mean_absolute_difference_in_changes_between_members_as_percent_of_their_mean_size": 33.3}, "r²SCAN against HSE06": {"on_each_member's_sign": {"agree": 2, "disagree": 0}, "on_each_pair's_order": {"agree": 1, "disagree": 0}, "mean_difference": -0.675, "mean_absolute_difference_as_percent_of_the_mean_size": 23.4, "mean_absolute_difference_in_changes_between_members_as_percent_of_their_mean_size": 16.7}}}, {"quantity": "the level 0/−1, in eV over the valence edge of GaN", "methods_and_checks": ["Plane-wave PAW DFT, with waves that fade out about a cutoff of 510 eV and end at 561, the one k-point (¼, ¼, ¼) and 0.01 eV of Gaussian smearing. The meta-GGA r²SCAN and the screened hybrid HSE06 each relaxed all the atoms, at a fixed lattice. Each cell is a periodic stack of 200 to 350 atoms or so, and a charge's images are corrected for in a model of layered dielectrics. Each charge has the lowest form that a search found near that site with the charge kept at the defect. Where a level lies outside the stack's gap, one of its charges is only metastable, and may lie several eV over a form that gives its carrier to the bands. A layer's band edges are calculated apart, in the same functional on a k-mesh, and lined up by the potential at its inner atoms. They are the bulk material's, and lack a thin layer's confinement, though a monolayer's are those of the lone sheet. A crystal's have r²SCAN's shift from spin–orbit coupling, which nothing else has, and a glass's lie in the tails of its bands. Against 10 measured levels of dangling bonds at Si and SiC under SiO₂, HSE06 was 0.58 eV off on average (28% of the gap). That failed our check, as it did no better between like cases than predicting no change. On Si its +1/0 levels were on average 0.31 eV too low (28%), and its 0/−1 levels 0.13 eV too high (12%). On SiC those of a C adatom over a second-layer C, which may not be the measured centre, were 2.01 eV too high (62%). On the hollow site, which was tried afterwards, its +1/0 level was 0.43 eV too low (13%), and its 0/−1 level 0.92 eV too high (28%). Against 46 measured levels of main-group defects in bulk crystals, placed in the middle of such stacks' channels, HSE06 gave a value for 43, and was 0.13 eV off on average (7% of the gap). That missed our marks, but beat predicting no change between like cases. Against 24 measured levels of transition metals placed likewise, HSE06 was 0.18 eV off on average (13% of the gap). That passed our check. Against 9 measured levels in insulators, which are less surely assigned, HSE06 gave a value for 7, and was 0.54 eV off on average (8% of the insulator's calculated gap), mostly too low. That missed our marks, but beat predicting no change between like cases. Against 36 measured valence offsets at insulators, HSE06 was 0.73 eV off on average (36% of their size), mostly too low. That missed our marks, but beat predicting no change between like cases. HSE06's isotropic hyperfine couplings were a median of 22% from 9 measured ones. That missed our marks, but beat predicting no change between like cases."], "members": [{"member": "a dangling bond on Ga, backed by three N, 0.6 Å into the GaN from interface 1, GaN(1-100) under SiO₂ (at H161)", "HSE06": 3.74, "HISS": 4.31, "TASK": 3.61, "r²SCAN": 3.12}, {"member": "a dangling bond on Ga, backed by three N, 0.7 Å into the GaN from interface 2, GaN(1-100) under SiO₂ (at H163)", "HSE06": 3.79, "HISS": 4.35, "TASK": 3.62, "r²SCAN": 3.16}, {"member": "a dangling bond on N, backed by three Ga, 0.9 Å into the GaN from interface 2, GaN(1-100) under SiO₂ (at H164)", "HSE06": 1.46, "HISS": 1.96, "TASK": 0.9, "r²SCAN": 0.93}, {"member": "a dangling bond on N, backed by three Ga, 1.0 Å into the GaN from interface 1, GaN(1-100) under SiO₂ (at H162)", "HSE06": 1.41, "HISS": 1.9, "TASK": 0.87, "r²SCAN": 0.88}], "agreement": {"margin": 0.05, "HISS against HSE06": {"on_each_member's_sign": {"agree": 4, "disagree": 0}, "on_each_pair's_order": {"agree": 4, "disagree": 0, "too_close_to_tell": 2}, "mean_difference": 0.53, "mean_absolute_difference_as_percent_of_the_mean_size": 20.4, "mean_absolute_difference_in_changes_between_members_as_percent_of_their_mean_size": 3.2}, "TASK against HSE06": {"on_each_member's_sign": {"agree": 4, "disagree": 0}, "on_each_pair's_order": {"agree": 4, "disagree": 0, "too_close_to_tell": 2}, "mean_difference": -0.35, "mean_absolute_difference_as_percent_of_the_mean_size": 13.5, "mean_absolute_difference_in_changes_between_members_as_percent_of_their_mean_size": 17.6}, "r²SCAN against HSE06": {"on_each_member's_sign": {"agree": 4, "disagree": 0}, "on_each_pair's_order": {"agree": 4, "disagree": 0, "too_close_to_tell": 2}, "mean_difference": -0.577, "mean_absolute_difference_as_percent_of_the_mean_size": 22.2, "mean_absolute_difference_in_changes_between_members_as_percent_of_their_mean_size": 4.1}}}, {"quantity": "the formation energy of charge +1, in eV, from the site with its H, with atoms exchanged with their elements and the Fermi level at the valence edge of GaN", "methods_and_checks": ["Plane-wave PAW DFT, with waves that fade out about a cutoff of 510 eV and end at 561, the one k-point (¼, ¼, ¼) and 0.01 eV of Gaussian smearing. The meta-GGA r²SCAN and the screened hybrid HSE06 each relaxed all the atoms, at a fixed lattice. Each cell is a periodic stack of 200 to 350 atoms or so, and a charge's images are corrected for in a model of layered dielectrics. Each charge has the lowest form that a search found near that site with the charge kept at the defect. Where a level lies outside the stack's gap, one of its charges is only metastable, and may lie several eV over a form that gives its carrier to the bands. A layer's band edges are calculated apart, in the same functional on a k-mesh, and lined up by the potential at its inner atoms. They are the bulk material's, and lack a thin layer's confinement, though a monolayer's are those of the lone sheet. A crystal's have r²SCAN's shift from spin–orbit coupling, which nothing else has, and a glass's lie in the tails of its bands. Against 10 measured levels of dangling bonds at Si and SiC under SiO₂, HSE06 was 0.58 eV off on average (28% of the gap). That failed our check, as it did no better between like cases than predicting no change. On Si its +1/0 levels were on average 0.31 eV too low (28%), and its 0/−1 levels 0.13 eV too high (12%). On SiC those of a C adatom over a second-layer C, which may not be the measured centre, were 2.01 eV too high (62%). On the hollow site, which was tried afterwards, its +1/0 level was 0.43 eV too low (13%), and its 0/−1 level 0.92 eV too high (28%). Against 46 measured levels of main-group defects in bulk crystals, placed in the middle of such stacks' channels, HSE06 gave a value for 43, and was 0.13 eV off on average (7% of the gap). That missed our marks, but beat predicting no change between like cases. Against 24 measured levels of transition metals placed likewise, HSE06 was 0.18 eV off on average (13% of the gap). That passed our check. Against 9 measured levels in insulators, which are less surely assigned, HSE06 gave a value for 7, and was 0.54 eV off on average (8% of the insulator's calculated gap), mostly too low. That missed our marks, but beat predicting no change between like cases. Against 36 measured valence offsets at insulators, HSE06 was 0.73 eV off on average (36% of their size), mostly too low. That missed our marks, but beat predicting no change between like cases. HSE06's isotropic hyperfine couplings were a median of 22% from 9 measured ones. That missed our marks, but beat predicting no change between like cases."], "members": [{"member": "a dangling bond on Ga, backed by three N, 0.6 Å into the GaN from interface 1, GaN(1-100) under SiO₂ (at H161)", "HSE06": -1.8, "HISS": -2.1, "r²SCAN": -1.15}, {"member": "a dangling bond on Ga, backed by three N, 0.7 Å into the GaN from interface 2, GaN(1-100) under SiO₂ (at H163)", "HSE06": -1.89, "HISS": -2.18, "r²SCAN": -1.25}], "agreement": {"margin": 0.05, "all methods": {"on_each_member's_sign": {"agree": 2, "disagree": 0}, "on_each_pair's_order": {"agree": 1, "disagree": 0}}, "HISS against HSE06": {"on_each_member's_sign": {"agree": 2, "disagree": 0}, "on_each_pair's_order": {"agree": 1, "disagree": 0}, "mean_difference": -0.295, "mean_absolute_difference_as_percent_of_the_mean_size": 16.0, "mean_absolute_difference_in_changes_between_members_as_percent_of_their_mean_size": 11.1}, "r²SCAN against HSE06": {"on_each_member's_sign": {"agree": 2, "disagree": 0}, "on_each_pair's_order": {"agree": 1, "disagree": 0}, "mean_difference": 0.645, "mean_absolute_difference_as_percent_of_the_mean_size": 35.0, "mean_absolute_difference_in_changes_between_members_as_percent_of_their_mean_size": 11.1}}}, {"quantity": "the formation energy of charge 0, in eV, from the site with its H, with atoms exchanged with their elements", "methods_and_checks": ["Plane-wave PAW DFT, with waves that fade out about a cutoff of 510 eV and end at 561, the one k-point (¼, ¼, ¼) and 0.01 eV of Gaussian smearing. The meta-GGA r²SCAN and the screened hybrid HSE06 each relaxed all the atoms, at a fixed lattice. Each cell is a periodic stack of 200 to 350 atoms or so, and a charge's images are corrected for in a model of layered dielectrics. Each charge has the lowest form that a search found near that site with the charge kept at the defect. Where a level lies outside the stack's gap, one of its charges is only metastable, and may lie several eV over a form that gives its carrier to the bands. A layer's band edges are calculated apart, in the same functional on a k-mesh, and lined up by the potential at its inner atoms. They are the bulk material's, and lack a thin layer's confinement, though a monolayer's are those of the lone sheet. A crystal's have r²SCAN's shift from spin–orbit coupling, which nothing else has, and a glass's lie in the tails of its bands. Against 10 measured levels of dangling bonds at Si and SiC under SiO₂, HSE06 was 0.58 eV off on average (28% of the gap). That failed our check, as it did no better between like cases than predicting no change. On Si its +1/0 levels were on average 0.31 eV too low (28%), and its 0/−1 levels 0.13 eV too high (12%). On SiC those of a C adatom over a second-layer C, which may not be the measured centre, were 2.01 eV too high (62%). On the hollow site, which was tried afterwards, its +1/0 level was 0.43 eV too low (13%), and its 0/−1 level 0.92 eV too high (28%). Against 46 measured levels of main-group defects in bulk crystals, placed in the middle of such stacks' channels, HSE06 gave a value for 43, and was 0.13 eV off on average (7% of the gap). That missed our marks, but beat predicting no change between like cases. Against 24 measured levels of transition metals placed likewise, HSE06 was 0.18 eV off on average (13% of the gap). That passed our check. Against 9 measured levels in insulators, which are less surely assigned, HSE06 gave a value for 7, and was 0.54 eV off on average (8% of the insulator's calculated gap), mostly too low. That missed our marks, but beat predicting no change between like cases. Against 36 measured valence offsets at insulators, HSE06 was 0.73 eV off on average (36% of their size), mostly too low. That missed our marks, but beat predicting no change between like cases. HSE06's isotropic hyperfine couplings were a median of 22% from 9 measured ones. That missed our marks, but beat predicting no change between like cases."], "members": [{"member": "a dangling bond on Ga, backed by three N, 0.6 Å into the GaN from interface 1, GaN(1-100) under SiO₂ (at H161)", "HSE06": 1.05, "HISS": 1.19, "r²SCAN": 1.02}, {"member": "a dangling bond on Ga, backed by three N, 0.7 Å into the GaN from interface 2, GaN(1-100) under SiO₂ (at H163)", "HSE06": 1.01, "HISS": 1.16, "r²SCAN": 0.99}, {"member": "a dangling bond on N, backed by three Ga, 0.9 Å into the GaN from interface 2, GaN(1-100) under SiO₂ (at H164)", "HSE06": 2.74, "HISS": 2.74, "r²SCAN": 2.61}, {"member": "a dangling bond on N, backed by three Ga, 1.0 Å into the GaN from interface 1, GaN(1-100) under SiO₂ (at H162)", "HSE06": 2.71, "HISS": 2.73, "r²SCAN": 2.59}], "agreement": {"margin": 0.05, "all methods": {"on_each_member's_sign": {"agree": 4, "disagree": 0}, "on_each_pair's_order": {"agree": 4, "disagree": 0, "too_close_to_tell": 2}}, "HISS against HSE06": {"on_each_member's_sign": {"agree": 4, "disagree": 0}, "on_each_pair's_order": {"agree": 4, "disagree": 0, "too_close_to_tell": 2}, "mean_difference": 0.0775, "mean_absolute_difference_as_percent_of_the_mean_size": 4.1, "mean_absolute_difference_in_changes_between_members_as_percent_of_their_mean_size": 8.3}, "r²SCAN against HSE06": {"on_each_member's_sign": {"agree": 4, "disagree": 0}, "on_each_pair's_order": {"agree": 4, "disagree": 0, "too_close_to_tell": 2}, "mean_difference": -0.075, "mean_absolute_difference_as_percent_of_the_mean_size": 4.0, "mean_absolute_difference_in_changes_between_members_as_percent_of_their_mean_size": 6.1}}}, {"quantity": "the formation energy of charge −1, in eV, from the site with its H, with atoms exchanged with their elements and the Fermi level at the valence edge of GaN", "methods_and_checks": ["Plane-wave PAW DFT, with waves that fade out about a cutoff of 510 eV and end at 561, the one k-point (¼, ¼, ¼) and 0.01 eV of Gaussian smearing. The meta-GGA r²SCAN and the screened hybrid HSE06 each relaxed all the atoms, at a fixed lattice. Each cell is a periodic stack of 200 to 350 atoms or so, and a charge's images are corrected for in a model of layered dielectrics. Each charge has the lowest form that a search found near that site with the charge kept at the defect. Where a level lies outside the stack's gap, one of its charges is only metastable, and may lie several eV over a form that gives its carrier to the bands. A layer's band edges are calculated apart, in the same functional on a k-mesh, and lined up by the potential at its inner atoms. They are the bulk material's, and lack a thin layer's confinement, though a monolayer's are those of the lone sheet. A crystal's have r²SCAN's shift from spin–orbit coupling, which nothing else has, and a glass's lie in the tails of its bands. Against 10 measured levels of dangling bonds at Si and SiC under SiO₂, HSE06 was 0.58 eV off on average (28% of the gap). That failed our check, as it did no better between like cases than predicting no change. On Si its +1/0 levels were on average 0.31 eV too low (28%), and its 0/−1 levels 0.13 eV too high (12%). On SiC those of a C adatom over a second-layer C, which may not be the measured centre, were 2.01 eV too high (62%). On the hollow site, which was tried afterwards, its +1/0 level was 0.43 eV too low (13%), and its 0/−1 level 0.92 eV too high (28%). Against 46 measured levels of main-group defects in bulk crystals, placed in the middle of such stacks' channels, HSE06 gave a value for 43, and was 0.13 eV off on average (7% of the gap). That missed our marks, but beat predicting no change between like cases. Against 24 measured levels of transition metals placed likewise, HSE06 was 0.18 eV off on average (13% of the gap). That passed our check. Against 9 measured levels in insulators, which are less surely assigned, HSE06 gave a value for 7, and was 0.54 eV off on average (8% of the insulator's calculated gap), mostly too low. That missed our marks, but beat predicting no change between like cases. Against 36 measured valence offsets at insulators, HSE06 was 0.73 eV off on average (36% of their size), mostly too low. That missed our marks, but beat predicting no change between like cases. HSE06's isotropic hyperfine couplings were a median of 22% from 9 measured ones. That missed our marks, but beat predicting no change between like cases."], "members": [{"member": "a dangling bond on Ga, backed by three N, 0.6 Å into the GaN from interface 1, GaN(1-100) under SiO₂ (at H161)", "HSE06": 4.79, "HISS": 5.5, "r²SCAN": 4.15}, {"member": "a dangling bond on Ga, backed by three N, 0.7 Å into the GaN from interface 2, GaN(1-100) under SiO₂ (at H163)", "HSE06": 4.8, "HISS": 5.5, "r²SCAN": 4.15}, {"member": "a dangling bond on N, backed by three Ga, 0.9 Å into the GaN from interface 2, GaN(1-100) under SiO₂ (at H164)", "HSE06": 4.2, "HISS": 4.7, "r²SCAN": 3.54}, {"member": "a dangling bond on N, backed by three Ga, 1.0 Å into the GaN from interface 1, GaN(1-100) under SiO₂ (at H162)", "HSE06": 4.13, "HISS": 4.63, "r²SCAN": 3.47}], "agreement": {"margin": 0.05, "all methods": {"on_each_member's_sign": {"agree": 4, "disagree": 0}, "on_each_pair's_order": {"agree": 5, "disagree": 0, "too_close_to_tell": 1}}, "HISS against HSE06": {"on_each_member's_sign": {"agree": 4, "disagree": 0}, "on_each_pair's_order": {"agree": 5, "disagree": 0, "too_close_to_tell": 1}, "mean_difference": 0.603, "mean_absolute_difference_as_percent_of_the_mean_size": 13.4, "mean_absolute_difference_in_changes_between_members_as_percent_of_their_mean_size": 31.9}, "r²SCAN against HSE06": {"on_each_member's_sign": {"agree": 4, "disagree": 0}, "on_each_pair's_order": {"agree": 5, "disagree": 0, "too_close_to_tell": 1}, "mean_difference": -0.652, "mean_absolute_difference_as_percent_of_the_mean_size": 14.6, "mean_absolute_difference_in_changes_between_members_as_percent_of_their_mean_size": 2.7}}}]}